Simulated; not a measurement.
{"material": "amorphous Hf₅₃Ti₄₇ oxide", "family": "amorphous high-κ oxides", "design": {"base": "Hf", "second": "Ti", "second_percent": 47, "third": null, "third_percent": 0, "fourth": null, "fourth_percent": 0, "nitrogen": 0}, "nominal_atomic_percent": {"Hf": 17.67, "O": 66.67, "Ti": 15.67}, "method": "One cell of this glass, which learned potentials quenched from the melt and DFT then relaxed. One cell's values scatter about the glass's. Springs kept the hot anions from pairing. So fast a quench leaves more disorder than a real glass has, and the composition may really crystallise or unmix. VASP then calculated the cells in r²SCAN+rVV10 at one k-point, without spin. A cell counts as relaxed if no force is over 0.15 eV/Å. A learned potential proposes how the ions follow a strain or a field, and directions in which it slides are pinned. That can leave one cell's modulus a fifth too high. The moduli are Voigt's averages, an upper bound. Neighbours are counted within 1.32 times the cation's usual distance to its three nearest anions, and their means are over the cations. The mean bond length averages each kind of bond's median. The formation energy is from the elements' crystals and molecules, whose runs had their own cutoff and k-meshes, with no correction. The electrons' responses are plain r²SCAN's. The spectrum is of independent electrons on a finer mesh, with the empty bands raised by HSE06's shift. Tauc's line is fitted where α is 30,000 to 200,000 per cm, and no gap is given where it ends well below the cells' lowest transitions. The index is at 633 nm, from ε∞ in a finite field, with that spectrum's dispersion.", "check_against_measurements": {"summary": "Against measurements on dense films and bulk glasses of oxides and oxynitrides, this method's mean error, and its root-mean-square error in a change, were: density 1% low and 5% (45 cases); Young's modulus 18% low and 21% (29 cases); index 1% high and 3% (34 cases); dielectric constant κ 3% low and 37% (76 cases); Tauc gap 13% low and 23% (31 cases, and 1 with no value). Over amorphous materials of all sorts, they were 1% high and 2% for 50 bond lengths, and 1% high and 13% for 53 coordination numbers. No formation energy or thermal conductivity was compared.", "properties": {"density": {"bar": "met", "least_change_taken_as_resolved": "12%"}, "Young's modulus": {"bar": "missed, with an error in a change of 21% (23% among films), against a bar of 11% and 64% for predicting no change", "least_change_taken_as_resolved": "26%"}, "refractive index": {"bar": "missed, with an error in a change of 4.1% among films, against a bar of 3.5% and 19% for predicting no change", "least_change_taken_as_resolved": "7%"}, "dielectric constant κ": {"bar": "missed, with an error in a change of 37% (45% among films), against a bar of 15% and 90% for predicting no change", "least_change_taken_as_resolved": "57%"}, "Tauc gap": {"bar": "missed, with an error in a change of 23%, against a bar of 9% and 39% for predicting no change", "least_change_taken_as_resolved": "26%"}, "mean bond length": {"bar": "missed, with an error in a change of 2.7% among films, against a bar of 2% and 22% for predicting no change", "least_change_taken_as_resolved": "4%"}, "mean coordination number": {"bar": "missed, with an error in a change of 13% (15% among films), against a bar of 10% and 69% for predicting no change", "least_change_taken_as_resolved": "17%"}}}, "atoms_in_the_cell": {"Hf": 18, "O": 68, "Ti": 16}, "density_g_per_cm3": 7.009, "youngs_modulus_gpa": 147.911, "mean_coordination": 6.147, "mean_bond_length_angstrom": 2.041, "formation_energy_ev_per_atom": -3.538, "static_dielectric_constant": 23.238, "refractive_index": 2.236, "tauc_gap_ev": 4.298, "bulk_modulus_gpa": 141.507, "shear_modulus_gpa": 55.782, "electronic_dielectric_constant": 4.78, "hse06_gap_between_levels_at_gamma_ev": 4.107, "failures": [], "structure_from_the_learned_potential": {"cubic_cell_side_angstrom": 10.617, "positions_angstrom": {"Hf": [[0.97, 1.385, 8.144], [4.304, 1.605, 10.168], [0.121, 0.971, 1.703], [7.338, 8.254, 5.795], [5.378, 0.08, 4.32], [2.592, 2.948, 2.409], [2.437, 0.697, 4.605], [2.348, 8.029, 4.408], [4.231, 2.547, 7.189], [5.781, 3.175, 3.808], [6.47, 4.753, 6.754], [9.588, 8.14, 0.645], [7.39, 0.169, 0.274], [6.917, 8.189, 2.254], [2.724, 4.572, 5.02], [9.472, 5.559, 5.801], [10.444, 3.452, 10.308], [7.256, 3.764, 0.285]], "O": [[9.257, 9.885, 9.915], [7.094, 3.854, 2.42], [8.52, 6.745, 1.991], [2.304, 8.403, 6.516], [4.165, 4.417, 3.099], [6.285, 1.961, 0.232], [5.056, 7.975, 1.405], [3.231, 6.477, 5.43], [10.595, 6.491, 7.301], [5.719, 7.087, 9.644], [3.462, 5.85, 0.265], [8.556, 2.804, 9.448], [4.48, 8.747, 8.2], [1.027, 5.001, 9.774], [1.1, 0.971, 6.135], [0.311, 1.397, 10.147], [9.932, 0.895, 3.75], [7.785, 6.391, 7.038], [9.542, 4.848, 3.779], [9.078, 4.363, 0.759], [0.773, 4.759, 5.826], [4.769, 3.838, 5.589], [7.463, 8.697, 7.95], [0.696, 2.945, 1.489], [6.918, 1.464, 4.204], [8.702, 1.15, 1.529], [2.748, 4.089, 7.074], [4.449, 1.701, 3.272], [2.769, 1.932, 8.55], [1.006, 9.658, 4.504], [4.932, 0.975, 8.257], [6.925, 4.953, 9.05], [8.631, 3.953, 6.804], [8.542, 9.937, 5.121], [2.932, 0.244, 0.142], [6.11, 10.122, 6.22], [7.497, 8.661, 0.352], [1.338, 10.007, 8.494], [6.438, 2.766, 7.217], [1.895, 1.007, 2.672], [0.288, 3.333, 8.193], [0.573, 7.017, 4.103], [8.929, 6.814, 9.798], [10.077, 9.075, 6.948], [6.483, 8.971, 4.063], [0.495, 9.649, 1.121], [6.116, 6.391, 2.995], [2.319, 6.576, 8.334], [7.423, 0.528, 8.637], [0.54, 6.726, 1.206], [4.835, 5.679, 7.697], [3.164, 7.03, 2.832], [8.857, 9.23, 2.451], [3.61, 9.642, 4.114], [4.082, 1.066, 5.776], [7.051, 4.639, 4.827], [2.341, 2.71, 4.518], [4.68, 3.493, 9.098], [1.681, 4.759, 3.112], [5.463, 10.169, 10.195], [3.516, 2.924, 0.74], [5.512, 7.471, 6.048], [9.475, 1.001, 7.283], [2.889, 8.275, 10.445], [0.572, 7.983, 9.666], [5.715, 5.022, 0.67], [6.561, 10.414, 2.15], [8.357, 6.926, 4.673]], "Ti": [[10.283, 10.498, 5.396], [1.786, 6.591, 10.334], [4.863, 5.213, 9.659], [8.217, 0.13, 3.306], [0.261, 5.811, 2.852], [7.807, 5.455, 3.198], [5.8, 10.082, 7.974], [8.871, 9.983, 8.203], [1.69, 9.709, 10.299], [1.245, 4.934, 7.715], [7.469, 6.824, 8.914], [0.952, 8.103, 7.725], [4.453, 6.102, 2.067], [4.042, 7.258, 7.026], [4.728, 8.492, 10.306], [8.21, 2.391, 7.734]]}}, "structure_relaxed_by_dft": {"cubic_cell_side_angstrom": 10.628, "positions_angstrom": {"Hf": [[0.97, 1.381, 8.162], [4.318, 1.595, 10.173], [0.12, 0.981, 1.707], [7.351, 8.265, 5.8], [5.36, 0.084, 4.343], [2.607, 2.937, 2.413], [2.427, 0.705, 4.622], [2.348, 8.042, 4.423], [4.23, 2.549, 7.192], [5.794, 3.184, 3.817], [6.487, 4.757, 6.76], [9.587, 8.148, 0.647], [7.405, 0.175, 0.257], [6.908, 8.193, 2.245], [2.74, 4.583, 5.024], [9.493, 5.56, 5.793], [10.459, 3.455, 10.314], [7.262, 3.771, 0.279]], "O": [[9.258, 9.892, 9.926], [7.085, 3.87, 2.408], [8.484, 6.748, 1.972], [2.311, 8.422, 6.533], [4.18, 4.413, 3.105], [6.3, 1.961, 0.214], [5.053, 7.958, 1.393], [3.228, 6.489, 5.455], [10.614, 6.498, 7.295], [5.725, 7.093, 9.658], [3.459, 5.848, 0.271], [8.563, 2.791, 9.458], [4.486, 8.757, 8.224], [1.028, 5.007, 9.788], [1.082, 0.99, 6.142], [0.299, 1.397, 10.148], [9.942, 0.863, 3.746], [7.784, 6.409, 7.027], [9.559, 4.875, 3.77], [9.085, 4.365, 0.747], [0.781, 4.761, 5.827], [4.787, 3.854, 5.606], [7.459, 8.708, 7.954], [0.715, 2.939, 1.471], [6.915, 1.456, 4.193], [8.711, 1.131, 1.533], [2.751, 4.091, 7.082], [4.446, 1.699, 3.29], [2.778, 1.925, 8.561], [1.005, 9.66, 4.534], [4.944, 0.986, 8.262], [6.939, 4.962, 9.054], [8.641, 3.974, 6.82], [8.554, 9.942, 5.148], [2.942, 0.239, 0.156], [6.114, 10.133, 6.227], [7.492, 8.669, 0.343], [1.364, 10.013, 8.517], [6.451, 2.77, 7.228], [1.885, 1.008, 2.69], [0.296, 3.336, 8.204], [0.579, 7.011, 4.138], [8.933, 6.838, 9.798], [10.091, 9.084, 6.985], [6.534, 9.026, 4.054], [0.478, 9.669, 1.112], [6.11, 6.403, 3.013], [2.316, 6.587, 8.356], [7.423, 0.517, 8.646], [0.538, 6.741, 1.22], [4.869, 5.713, 7.7], [3.16, 7.019, 2.859], [8.855, 9.218, 2.45], [3.605, 9.652, 4.129], [4.086, 1.064, 5.786], [7.072, 4.633, 4.825], [2.375, 2.715, 4.534], [4.689, 3.505, 9.096], [1.695, 4.747, 3.122], [5.472, 10.184, 10.203], [3.547, 2.916, 0.744], [5.504, 7.526, 6.031], [9.479, 1.003, 7.306], [2.892, 8.276, 10.474], [0.574, 7.988, 9.684], [5.724, 5.045, 0.66], [6.578, 10.415, 2.125], [8.361, 6.936, 4.666]], "Ti": [[10.287, 10.52, 5.395], [1.785, 6.593, 10.345], [4.86, 5.217, 9.666], [8.197, 0.106, 3.302], [0.291, 5.818, 2.864], [7.815, 5.465, 3.193], [5.809, 10.1, 7.981], [8.877, 9.984, 8.212], [1.7, 9.715, 10.322], [1.246, 4.936, 7.719], [7.466, 6.84, 8.913], [0.959, 8.111, 7.744], [4.462, 6.106, 2.07], [4.049, 7.282, 7.031], [4.731, 8.51, 10.309], [8.219, 2.4, 7.741]]}}, "run_times": ["melt and quench on the learned potential PET-MAD-S 1.6 (with VASP's single points, to correct its pressure), 6 runs (102 atoms): 4,147 to 9,828 s each on 4 vCPUs (AMD EPYC, Intel Xeon).", "r²SCAN+rVV10 relaxation in VASP, 6 runs (102 atoms): 677 to 3,079 s each on 16 vCPUs (AMD EPYC, Intel Xeon).", "r²SCAN response to a field in VASP, 4 runs (102 atoms): 1,319 to 2,819 s each on 16 vCPUs (AMD EPYC).", "r²SCAN+rVV10 force constants in VASP, 4 runs (102 atoms): 748 to 1,099 s each on 16 vCPUs (AMD EPYC).", "r²SCAN+rVV10 elastic constants in VASP, 6 runs (102 atoms): 1,094 to 4,667 s each on 16 vCPUs (AMD EPYC, Intel Xeon).", "HSE06 levels in VASP, 4 runs (102 atoms): 202 to 392 s each on 16 vCPUs (AMD EPYC, Intel Xeon).", "r²SCAN optical spectrum in VASP, 4 runs (102 atoms): 551 to 1,059 s each on 16 vCPUs (AMD EPYC, Intel Xeon)."]}